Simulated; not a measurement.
{"formula": "Ni14ZnGa", "space_group": "Amm2", "property": "Bader charges", "method": {"name": "r²SCAN, with Bader's analysis of the density", "program": "our DFT code", "known_error": "In our tests on over 100 crystals, our DFT code's and VASP's mean charges of an element differed by 0.01 e in the median, and by about 0.3 e at most, in perchlorates, where our DFT code's match a calculation with all the electrons."}, "notes": ["Sites are numbered by element in the order of the structure's list, and are given only where an element's atoms differ by 0.05 e or more.", "A Bader charge is not an oxidation state: in a salt it's usually smaller, and in an alloy it also counts how the atoms share the space.", "Our own script averages the atoms' charges, and gives any maximum of the density on a bond between two like atoms of a non-metal or metalloid to those atoms.", "Electrons between the atoms, as in an electride, count as an atom's unless the density has a maximum there.", "The remaining notes are on the crystal's structure and ground state.", "r²SCAN can give a metal moments that are too large, or that the real one lacks, and can choose the wrong order."], "structure": {"cell": {"a": 8.117, "b": 4.999, "c": 8.526}, "sites": [["Ni", "2a", 0, 0, 0.0001], ["Ni", "2a", 0, 0, 0.5002], ["Ni", "4c", 0.2468, 0, 0.1677], ["Ni", "4c", 0.2479, 0, 0.6676], ["Ni", "4d", 0, 0.2497, 0.7496], ["Ni", "4e", 0.5, 0.2497, 0.0868], ["Ni", "8f", 0.2467, 0.2498, 0.9186], ["Zn", "2b", 0.5, 0, 0.3377], ["Ga", "2b", 0.5, 0, 0.838]], "relaxed_in": "r²SCAN", "starting_structure": "a calculated one from the Alexandria database"}, "values": {"mean_charges_e": {"Ni": -0.04, "Zn": 0.26, "Ga": 0.36}, "charges_of_unlike_sites_e": {"Ni1": 0.01, "Ni2": 0.01, "Ni3": -0.02, "Ni4": -0.03, "Ni5": -0.02, "Ni6": -0.15, "Ni7": -0.06}, "mean_basin_volumes_Å3": {"Ni": 10.8, "Zn": 10.4, "Ga": 11.1}}, "ground_state": {"method": "r²SCAN", "program": "our DFT code", "energy_above_hull_meV_per_atom": 48, "magnetic_order": "ferromagnetic"}, "run_times": {"this_property": ["Our DFT code, r²SCAN single point with Bader charges (16 atoms, 1,296 k-points, spin-polarised): 9.1 min on 16 vCPUs (Intel Xeon)."]}}